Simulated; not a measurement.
{"formula": "Al2O3", "space_group": "R-3c", "property": "a dopant's or impurity's charge states, levels and formation energy", "of": {"defect": "interstitial Co"}, "series": ["Guests between the atoms in Al2O3 (R-3c)", "Co between the atoms in different crystals"], "results": {"r²SCAN": {"method": {"name": "r²SCAN supercell at one k-point, searched from several starting structures in PBEsol, corrected for its size, and set against HSE06's band edges", "program": "VASP 6.6.1 for the supercells and the alignment of the band edges, and our DFT code for the host's permittivities, gap in HSE06 and competing phases, with our own scripts for the search, the relaxations and the size correction", "known_error": "As it's run here, against 10 measured levels of interstitials (all in Si or Ge), this method was 0.08 eV off on average, or 7% of the gap (18% at worst), where guessing mid-gap is 27% off. Any that it didn't find in the gap (2) count as at its edge. That passed our mark. The tests of the method as it's run here weren't blind: the calculation, and our rules for which values count, were refined after results on those cases had been seen, though nothing was fitted to them. Formation energies were checked only for 8 interstitial 3d metals in Si, and were 0.43 eV (16%) from measured ones on average, and mostly too low.", "formation_energies": "They are VASP's, and aren't shifted to our DFT code's, since no repeat in that code gave one. Only one of the host's elements is set by our DFT code's formation energy of the host. VASP's PAW files here are lighter, and on 247 binary compounds such files' formation energies differed from our DFT code's by 2% on average, but by up to 0.6 eV an ion in oxides."}, "values": {"stable_charges": null, "transition_levels": null, "formation_energy_with_fermi_level_at_valence_band_top_eV": null, "formation_energy_with_fermi_level_in_mid_gap_eV": null}}, "HSE06": {"method": {"name": "HSE06 supercell at one k-point, with the atoms relaxed from where r²SCAN left them after a search in PBEsol, and also from where the other hybrid did, and corrected for its size", "program": "Our DFT code, after the semilocal runs in VASP 6.6.1, with our own scripts for the search, the relaxations and the size correction", "known_error": "As it's run here, against 9 measured levels of interstitials (all in Si or Ge), this method was 0.13 eV off on average, or 12% of the gap (28% at worst), where guessing mid-gap is 26% off. Any that it didn't find in the gap (2) count as at its edge. That missed our pass mark, since it lacked over a fifth of the levels. It gave no value for 1 more. The tests of the method as it's run here weren't blind: the calculation, and our rules for which values count, were refined after results on those cases had been seen, though nothing was fitted to them."}, "values": {"stable_charges": null, "transition_levels": null}}, "DD-RSH-CAM": {"method": {"name": "DD-RSH-CAM supercell at one k-point, with the atoms relaxed from where r²SCAN left them after a search in PBEsol, and also from where the other hybrid did, and corrected for its size", "program": "Our DFT code, after the semilocal runs in VASP 6.6.1, with our own scripts for the search, the relaxations and the size correction", "known_error": "As it's run here, against 9 measured levels of interstitials (all in Si or Ge), this method was 0.23 eV off on average, or 20% of the gap (54% at worst), and mostly too high, where guessing mid-gap is 26% off. Any that it didn't find in the gap (2) count as at its edge. That missed our pass mark, since it lacked over a fifth of the levels. It gave no value for 1 more. The tests of the method as it's run here weren't blind: the calculation, and our rules for which values count, were refined after results on those cases had been seen, though nothing was fitted to them."}, "values": {"stable_charges": null, "transition_levels": null}}}, "agreement": "No functional gave this defect settled charges or levels, so there are none to compare. At a charge of +2 their spins differ, with a net moment of 1 μB in r²SCAN, 3 μB in HSE06 and 3 μB in DD-RSH-CAM.", "explaining_quantities": {"about": "These are for the first supercell, and the charges that came out stable, except those whose energy is only an estimate. Each functional relaxes from the last one's structure, and stops once it's predicted to gain under 8 meV more (16 in r²SCAN, after its first step), so distances may be a few hundredths of an Å off its own minimum, or still the last one's. One k-point can split bonds that should be equal, by as much as 6% for a soft centre in a narrow gap, and so a splitting of that size doesn't show a real distortion. A guest's move off its site may be false too. Orbitals are Kohn–Sham ones at the supercell's one k-point, which misses the band edges, and count from that functional's own valence-band top with no correction for the cell's charge, so they aren't transition levels. The nearest atoms needn't all be bonded.", "host_band_edges_on_r²SCAN's_structure_with_the_mean_potentials_aligned": {"r²SCAN": {"valence_band_top_eV": 0.0, "conduction_band_bottom_eV": 7.15}, "HSE06": {"valence_band_top_eV": -0.88, "conduction_band_bottom_eV": 7.23}}, "r²SCAN": {"moments_and_shares": "within VASP's atomic spheres", "by_charge": {"+3": {"is_settled": false, "nearest_atoms_Å": {"O": [1.88, 1.88, 1.88, 1.89, 1.88, 1.89], "Al": [2.26, 2.26]}, "largest_move_of_a_host_atom_Å": 0.33, "the_cell's_moment_μB": 0, "highest_filled_orbital": {"eV": 0.05, "percent_on_the_guest": 68}, "lowest_empty_orbital": {"eV": 3.0, "percent_on_the_guest": 72}}, "+2": {"is_settled": false, "nearest_atoms_Å": {"O": [1.91, 1.91, 1.96, 1.96, 2.03, 2.03], "Al": [2.22, 2.22]}, "largest_move_of_a_host_atom_Å": 0.3, "the_cell's_moment_μB": 1, "moment_on_the_guest_μB": 0.9, "highest_filled_orbital": {"eV": 2.37, "percent_on_the_guest": 72}, "lowest_empty_orbital": {"eV": 3.39, "percent_on_the_guest": 76}}, "+1": {"is_settled": false, "no_atom_moved_in_this_functional": true, "nearest_atoms_Å": {"O": [2.04, 2.04, 2.04, 2.04, 2.05, 2.05], "Al": [2.17, 2.17]}, "largest_move_of_a_host_atom_Å": 0.25, "the_cell's_moment_μB": 2, "moment_on_the_guest_μB": 1.82, "highest_filled_orbital": {"eV": 3.62, "percent_on_the_guest": 93}, "lowest_empty_orbital": {"eV": 7.47, "percent_on_the_guest": 89}}, "-1": {"is_settled": false, "nearest_atoms_Å": {"O": [1.83, 1.86, 2.24], "Al": [2.06, 2.25, 2.26, 2.28]}, "largest_move_of_a_host_atom_Å": 0.47, "the_cell's_moment_μB": 0, "highest_filled_orbital": {"eV": 5.12, "percent_on_the_guest": 85}, "lowest_empty_orbital": {"eV": 7.92, "percent_on_the_guest": 23}}, "-3": {"is_settled": false, "nearest_atoms_Å": {"O": [1.96, 2.13], "Al": [2.1, 2.14, 2.15, 2.2]}, "largest_move_of_a_host_atom_Å": 1.37, "the_cell's_moment_μB": 0, "highest_filled_orbital": {"eV": 5.5, "percent_on_the_guest": 82}, "lowest_empty_orbital": {"eV": 8.08, "percent_on_the_guest": 35}}}}, "HSE06": {"moments_and_shares": "Hirshfeld's and Voronoi's, in our DFT code", "by_charge": {"+3": {"is_settled": false, "nearest_atoms_Å": {"O": [1.87, 1.87, 1.87, 1.87, 1.87, 1.87], "Al": [2.27, 2.27]}, "largest_move_of_a_host_atom_Å": 0.35, "the_cell's_moment_μB": 0, "highest_filled_orbital": {"eV": -0.28, "percent_on_the_guest": 1}, "lowest_empty_orbital": {"eV": 4.8, "percent_on_the_guest": 66}}, "+2": {"is_settled": false, "nearest_atoms_Å": {"O": [1.97, 1.97, 1.98, 1.98, 1.99, 1.99], "Al": [2.25, 2.25]}, "largest_move_of_a_host_atom_Å": 0.33, "the_cell's_moment_μB": 3, "moment_on_the_guest_μB": 2.54, "highest_filled_orbital": {"eV": 0.8, "percent_on_the_guest": 40}, "lowest_empty_orbital": {"eV": 5.21, "percent_on_the_guest": 84}}, "+1": {"is_settled": false, "nearest_atoms_Å": {"O": [2.04, 2.04, 2.04, 2.04, 2.04, 2.04], "Al": [2.18, 2.18]}, "largest_move_of_a_host_atom_Å": 0.26, "the_cell's_moment_μB": 2, "moment_on_the_guest_μB": 1.79, "highest_filled_orbital": {"eV": 3.2, "percent_on_the_guest": 84}, "lowest_empty_orbital": {"eV": 8.87, "percent_on_the_guest": 3}}, "-1": {"is_settled": false, "nearest_atoms_Å": {"O": [1.81, 1.84, 2.23], "Al": [2.06, 2.26, 2.26]}, "largest_move_of_a_host_atom_Å": 0.46, "the_cell's_moment_μB": 0, "highest_filled_orbital": {"eV": 5.12, "percent_on_the_guest": 65}, "lowest_empty_orbital": {"eV": 9.04, "percent_on_the_guest": 8}}, "-2": {"is_settled": false, "nearest_atoms_Å": {"O": [2.02, 2.07, 2.24, 2.46], "Al": [2.16, 2.22, 2.24, 2.29]}, "largest_move_of_a_host_atom_Å": 1.34, "the_cell's_moment_μB": 1, "moment_on_the_guest_μB": 1.04, "highest_filled_orbital": {"eV": 5.42, "percent_on_the_guest": 48}, "lowest_empty_orbital": {"eV": 8.94, "percent_on_the_guest": 61}}, "-3": {"is_settled": false, "nearest_atoms_Å": {"O": [1.93, 2.09], "Al": [2.1, 2.13, 2.16, 2.2]}, "largest_move_of_a_host_atom_Å": 1.39, "the_cell's_moment_μB": 0, "highest_filled_orbital": {"eV": 5.42, "percent_on_the_guest": 57}, "lowest_empty_orbital": {"eV": 9.11, "percent_on_the_guest": 20}}}}, "DD-RSH-CAM": {"moments_and_shares": "Hirshfeld's and Voronoi's, in our DFT code", "by_charge": {"+3": {"is_settled": false, "nearest_atoms_Å": {"O": [1.86, 1.86, 1.86, 1.86, 1.86, 1.86], "Al": [2.27, 2.27]}, "largest_move_of_a_host_atom_Å": 0.35, "the_cell's_moment_μB": 0, "highest_filled_orbital": {"eV": -0.29, "percent_on_the_guest": 0}, "lowest_empty_orbital": {"eV": 8.1, "percent_on_the_guest": 69}}, "+2": {"is_settled": false, "nearest_atoms_Å": {"O": [1.98, 1.98, 1.98, 1.98, 1.98, 1.98], "Al": [2.26, 2.26]}, "largest_move_of_a_host_atom_Å": 0.34, "the_cell's_moment_μB": 3, "moment_on_the_guest_μB": 2.67, "highest_filled_orbital": {"eV": 0.1, "percent_on_the_guest": 21}, "lowest_empty_orbital": {"eV": 9.47, "percent_on_the_guest": 77}}, "+1": {"is_settled": false, "nearest_atoms_Å": {"O": [2.03, 2.03, 2.04, 2.04, 2.04, 2.04], "Al": [2.18, 2.19]}, "largest_move_of_a_host_atom_Å": 0.26, "the_cell's_moment_μB": 2, "moment_on_the_guest_μB": 1.86, "highest_filled_orbital": {"eV": 2.98, "percent_on_the_guest": 76}, "lowest_empty_orbital": {"eV": 10.86, "percent_on_the_guest": 2}}, "-2": {"is_settled": false, "nearest_atoms_Å": {"O": [2.01, 2.1, 2.17, 2.48], "Al": [2.19, 2.28, 2.28, 2.36]}, "largest_move_of_a_host_atom_Å": 1.36, "the_cell's_moment_μB": 1, "moment_on_the_guest_μB": 1.54, "highest_filled_orbital": {"eV": 6.43, "percent_on_the_guest": 35}, "lowest_empty_orbital": {"eV": 10.87, "percent_on_the_guest": 13}}}}}, "structure": {"host": {"relaxed_in": "r²SCAN", "relaxed_by": "our DFT code", "cell": {"a": 4.759, "c": 12.996}, "sites": [["Al", "12c", 0, 0, 0.1481], ["O", "18e", 0.3064, 0, 0.25]], "starting_structure": "a measured one from the Crystallography Open Database"}, "defect_in_r²SCAN": {"supercell_vectors_Å": [[-4.759, -8.244, 0.0], [-9.519, 0.0, 0.0], [-4.759, -2.748, -8.664]], "the_16_nearest_atoms_from_the_guest_by_charge_Å": {"+3, not settled": [["O", 0.74, -1.37, 1.06], ["O", -0.82, -1.33, -1.06], ["O", 0.82, 1.33, 1.06], ["O", -1.56, 0.05, 1.06], ["O", -0.74, 1.37, -1.06], ["O", 1.56, -0.05, -1.06], ["Al", 0.0, 0.0, 2.26], ["Al", 0.0, 0.0, -2.26], ["Al", -0.02, 2.83, 0.25], ["Al", 2.46, -1.4, 0.25], ["Al", 2.44, 1.43, -0.25], ["Al", 0.02, -2.83, -0.25], ["Al", -2.44, -1.43, 0.25], ["Al", -2.46, 1.4, -0.25], ["O", 1.43, 2.74, -1.07], ["O", -1.43, -2.74, 1.07]], "+2, not settled": [["O", -0.74, 1.4, -1.06], ["O", 0.74, -1.4, 1.06], ["O", -0.87, -1.37, -1.09], ["O", 0.87, 1.37, 1.09], ["O", 1.68, -0.07, -1.14], ["O", -1.68, 0.07, 1.14], ["Al", -0.02, 0.01, 2.22], ["Al", 0.02, -0.01, -2.22], ["Al", -0.01, 2.81, 0.26], ["Al", 0.01, -2.81, -0.26], ["Al", 2.45, -1.39, 0.23], ["Al", -2.44, -1.41, 0.27], ["Al", 2.44, 1.41, -0.27], ["Al", -2.45, 1.39, -0.23], ["O", -3.09, -0.12, -1.07], ["O", 3.09, 0.12, 1.07]], "+1, not settled": [["O", -0.78, 1.51, -1.12], ["O", 0.78, -1.51, 1.13], ["O", -0.92, -1.43, -1.13], ["O", 0.92, 1.43, 1.13], ["O", 1.71, -0.08, -1.13], ["O", -1.7, 0.08, 1.14], ["Al", 0.0, 0.0, -2.17], ["Al", 0.0, 0.0, 2.17], ["Al", -2.42, 1.39, -0.24], ["Al", 0.0, 2.79, 0.25], ["Al", -2.41, -1.4, 0.25], ["Al", 2.42, 1.4, -0.24], ["Al", 0.01, -2.79, -0.24], ["Al", 2.42, -1.39, 0.25], ["O", -3.09, -0.12, -1.07], ["O", 1.45, 2.74, -1.07]], "-1, not settled": [["O", -0.16, 0.92, -1.58], ["O", -0.94, -0.78, 1.39], ["Al", -1.83, 0.75, -0.57], ["O", 1.8, 0.78, 1.08], ["Al", 0.82, -0.66, 1.99], ["Al", 0.66, 2.15, 0.27], ["Al", 0.72, -0.66, -2.07], ["O", -0.22, -2.11, -1.23], ["Al", -1.64, -1.96, 0.17], ["O", -0.94, 2.17, 1.14], ["O", 2.42, -0.74, -1.18], ["O", 1.5, -2.14, 1.05], ["Al", -1.6, 0.77, 2.26], ["O", -2.49, -0.8, -1.24], ["Al", 3.1, 0.76, -0.3], ["O", 2.16, 2.11, -1.14]], "-3, not settled": [["O", -1.16, -0.81, 1.37], ["Al", -1.81, 0.71, -0.8], ["O", 1.66, 0.75, 1.11], ["Al", 0.46, 2.08, 0.24], ["Al", 0.45, -0.57, -2.02], ["Al", 0.64, -0.67, 1.99], ["O", -0.41, -2.18, -1.24], ["O", -0.91, 0.8, -2.33], ["Al", -1.81, -1.97, 0.14], ["O", -1.08, 2.17, 1.2], ["O", 1.33, -2.17, 1.02], ["O", 2.34, -0.81, -1.19], ["Al", -1.77, 0.76, 2.18], ["Al", 2.89, 0.73, -0.33], ["O", -2.66, -0.87, -1.24], ["O", 2.06, 2.13, -1.17]]}}}, "notes": {"on all the methods": ["Charges from +5 to −3 were calculated, in a supercell of 80 atoms whose images lie 9.5 Å apart. There, at one mean-value k-point, away from Γ, VASP relaxed 41 defect structures with PBEsol, and then, with r²SCAN, the best at each charge that the defect held. A relaxation stops, often at its first step in the second functional, once it is predicted to gain under 4 meV more in the first or 8 meV in the second (16 after its first step), and that gain is counted. One that runs out of steps may have up to 50 meV left. The size correction (after Kumagai and Oba) uses a static permittivity of 9.4 to 11.4 by axis. Its best at +5 was so far from stable in PBEsol that it was taken no further.", "Only its likeliest places were calculated, so a lower one may have been missed.", "A guest that takes a host atom's site, and leaves that atom between the others, can count as this defect too, but the search often misses such forms. The values aren't compared with those of the two as separate defects, which may cost less.", "Only the nearest neighbours are listed, so longer bonds may be left out.", "Every value leaves out spin–orbit coupling, which in r²SCAN hardly changes the host's gap.", "The host was relaxed with its symmetry kept. On a coarser k-mesh that both codes took, VASP's gap with the supercell's PAW files differs from our DFT code's in HSE06 by −0.025 eV (−0.3%), and in DD-RSH-CAM by −0.117 eV (−1.2%). The conduction-band bottom is set by our DFT code's gap, so depths below it from VASP's cells would change by as much against VASP's own.", "DD-RSH-CAM's share of exact exchange comes from the electronic permittivity in r²SCAN, and wasn't made self-consistent. Fitted to the screening in the random-phase approximation on r²SCAN's bands, its inverse range is 1.56 Å⁻¹.", "The search can miss a lower structure. In the quickest 59 settled defects of a random sample, twelve further random starting structures at each charge that they held lowered the least energy at some Fermi level by over 0.1 eV in 8, in r²SCAN's first supercell, and by up to 1.3 eV (26% of that gap). This record's search had no such random structures.", "To scale any error here, 0.1 eV is 1.2% of this crystal's gap in HSE06. The tests and other runs of ours that the methods' notes cite mostly used earlier builds of the programs."], "on r²SCAN": ["The band edges are HSE06's, by our DFT code, 8.1 eV apart, with the top placed by VASP. Aligned by the mean electrostatic potential, HSE06's valence-band top lies 0.88 eV below r²SCAN's, and its conduction-band bottom 0.07 eV above r²SCAN's, whose gap is 7.15 eV with the supercell's settings. Unless it is said below, a deep level stays put while those edges move, so its depth changes by that edge's shift.", "The defect's levels aren't settled, since at a charge of 0 a run didn't finish or didn't settle.", "The study goes on without counting those runs of the defect, so none of the numbers below is settled. As the Fermi level rises through the gap, the defect's charge goes from +3 to +2, then +1, then −1, then −3. (+3/+2) lies 2.55 eV above the valence-band top and 5.56 eV below the conduction-band bottom. (+2/+1) lies 3.56 eV above the valence-band top and 4.55 eV below the conduction-band bottom. (+1/−1) lies 7.23 eV above the valence-band top and 0.88 eV below the conduction-band bottom. It takes more than one electron at once (negative U), and there the charge 0 lies 0.19 eV higher. (−1/−3) lies 8.03 eV above the valence-band top and 0.08 eV below the conduction-band bottom. It takes more than one electron at once (negative U), and there the charge −2 lies 0.16 eV higher.", "At a charge of +3, it has 6 O at 1.88 Å and 2 Al at 2.26 Å. At a charge of +2, with one unpaired electron and 84% of the atoms' spin on one Co, it has 6 O at 1.91 to 2.03 Å and 2 Al at 2.22 Å. At a charge of +1, with two unpaired electrons and 89% of the atoms' spin on one Co, it has 6 O at 2.04 Å and 2 Al at 2.17 Å. At a charge of −1, it has 2 O at 1.84 Å and 1 Al at 2.06 Å. At a charge of −3, it has 2 O at 1.96 to 2.13 Å and 4 Al at 2.10 to 2.20 Å, and one O atom has moved 1.4 Å away from it.", "Formation energy, not settled: 5.35 eV with the Fermi level in mid-gap (−4.81 eV at the valence-band top and 7.48 eV at the conduction-band bottom), under the conditions of growth that favour the defect most, with a chemical potential, counted from the element at 0 K, of 0.00 eV for Co, in equilibrium with elemental Co. Where the energy is below zero, the defect would form until it had moved the Fermi level.", "At a charge of +2 the defect can capture an electron from the conduction-band bottom, which frees 4.55 eV. Its luminescence isn't settled, since its levels aren't, so these numbers are only for information. The atoms then move, by 1.2 amu^½ Å in mass-weighted distance, and give 1.49 eV to phonons, so the emission peaks at 3.06 eV. Of that relaxation, 0.48 eV is the correction for the cell's size, mostly for the ions' polarisation beyond it. The motion and its forces are only those within the cell. By the forces that set off that motion, the phonons' mean energy is 88 meV, and so the Huang–Rhys factor is 17. That makes the band 0.85 eV wide at half its height in the cold, and 0.88 eV at 300 K. The two states' parabolas cross 1.6 eV up, which is the classical barrier to capture without light. Any error in HSE06's gap passes into these energies.", "At a charge of +5 and 0 at least one starting structure didn't settle, or moved atoms too far out for this cell, and is left out. Where Co has a partly filled d or f shell, its levels are less sure, since r²SCAN misplaces such a shell. The spin isn't settled, since with three unpaired electrons the charge of +2 lies only about 0.08 eV higher than with one. That near the conduction-band bottom, and at so high a charge, (−1/−3) may not lie in the gap at all, given the error of the correction for the cell's size.", "The chemical potentials rest on energies at 0 K in r²SCAN, by our DFT code, of the elements, the host and any competing phases, each relaxed within its symmetry and searched for lower magnetic states in small cells. Those phases were picked from lists of known and predicted crystals by earlier calculations and learned potentials' estimates, so one may have been missed. Unmeasured cells that seem to be only the host with a little of the guest weren't counted."], "on HSE06": ["The defect's levels aren't settled, since at a charge of 0 a run didn't finish or didn't settle. The study goes on without counting those runs of the defect, so none of the numbers below is settled.", "Our DFT code then relaxed the perfect cell and ten of the defect's structures in HSE06, on the same lattice. The perfect cell's atoms hardly moved. The valence-band top and the gap of 8.12 eV are HSE06's by our DFT code for the crystal's own cell, whose atoms were relaxed likewise, but on a k-mesh and with its symmetry kept. That widened the gap by 0.01 eV.", "At each structure's end our DFT code searched for a lower electronic state, with the net spin free. The atoms were held in that search, so it can miss a state that is lower only once they have moved. At a charge of +2 the state that counts is that search's, with three unpaired electrons, and lies 0.18 eV below the state with one unpaired electron from which the search began, which is part of its gain on relaxing.", "At a charge of −3 the defect was also relaxed from the structure and spin that it has in DD-RSH-CAM, which gave no clearly lower state that it holds tightly.", "As the Fermi level rises through the gap, the defect's charge goes from +3 to +2, then +1, then −1, then −2, then −3. (+3/+2) lies 1.97 eV above the valence-band top and 6.15 eV below the conduction-band bottom. (+2/+1) lies 3.57 eV above the valence-band top and 4.55 eV below the conduction-band bottom. (+1/−1) lies 7.43 eV above the valence-band top and 0.69 eV below the conduction-band bottom. It takes more than one electron at once (negative U), and there the charge 0 lies 0.19 eV higher. (−1/−2) lies 7.83 eV above the valence-band top and 0.29 eV below the conduction-band bottom. (−2/−3) lies 8.05 eV above the valence-band top and 0.07 eV below the conduction-band bottom.", "Counting from the valence-band top, the study from r²SCAN's energies, in HSE06's gap of 8.11 eV on r²SCAN's structure, has (+3/+2) at 2.55 eV; (+2/+1) at 3.56 eV; (+1/−1) at 7.23 eV; (−1/−3) at 8.03 eV.", "At a charge of +3, it has 6 O at 1.87 Å and 2 Al at 2.27 Å. At a charge of +2, with three unpaired electrons and 85% of the atoms' spin on one Co, it has 6 O at 1.98 Å and 2 Al at 2.25 Å. At a charge of +1, with two unpaired electrons and 89% of the atoms' spin on one Co, it has 6 O at 2.04 Å and 2 Al at 2.18 Å. At a charge of −1, it has 2 O at 1.81 to 1.84 Å and 1 Al at 2.06 Å. At a charge of −2, with one unpaired electron and 86% of the atoms' spin on one Co, it has 4 O at 2.02 to 2.46 Å and 4 Al at 2.16 to 2.29 Å, and one O atom has moved 1.3 Å away from it.", "The defect's own relaxation in HSE06 gained 0.05 eV at +4, 0.02 eV at +3, 0.19 eV at +2, 0.01 eV at +1, 0.01 eV at 0, 0.02 eV at −1, 0.03 eV at −2 and 0.04 eV at −3.", "At a charge of +2 the defect can capture an electron from the conduction-band bottom, which frees 4.55 eV. Its luminescence isn't settled, since its levels aren't, so these numbers are only for information. The atoms then move, by 1.1 amu^½ Å in mass-weighted distance, and give 1.28 eV to phonons, so the emission peaks at 3.27 eV. Of that relaxation, 0.53 eV is the correction for the cell's size, mostly for the ions' polarisation beyond it. The motion and its forces are only those within the cell. By the forces that set off that motion, the phonons' mean energy is 90 meV, and so the Huang–Rhys factor is 14. That makes the band 0.80 eV wide at half its height in the cold, and 0.82 eV at 300 K. The two states' parabolas cross 2.1 eV up, which is the classical barrier to capture without light. Any error in HSE06's gap passes into these energies.", "At a charge of +5 and 0 at least one starting structure didn't settle, or moved atoms too far out for this cell, and is left out. Where Co has a partly filled d or f shell, its levels are less sure, since its starting structures and spins come from semilocal functionals, and a hybrid too can misplace such a shell. That near the conduction-band bottom, and at so high a charge, (−1/−2) and (−2/−3) may not lie in the gap at all, given the error of the correction for the cell's size."], "on DD-RSH-CAM": ["The defect's levels aren't settled, since at a charge of 0 a run didn't finish or didn't settle. The study goes on without counting those runs of the defect, so none of the numbers below is settled.", "Our DFT code then relaxed the perfect cell and eleven of the defect's structures in DD-RSH-CAM, on the same lattice. The perfect cell's atoms hardly moved. The valence-band top and the gap of 9.99 eV are DD-RSH-CAM's by our DFT code for the crystal's own cell, whose atoms were relaxed likewise, but on a k-mesh and with its symmetry kept. That widened the gap by 0.01 eV. DD-RSH-CAM's share of exact exchange falls from 100% at short range to 32% at long range, which is the inverse of the crystal's electronic permittivity, and is half way between at 0.3 Å.", "At each structure's end our DFT code searched for a lower electronic state, with the net spin free. The atoms were held in that search, so it can miss a state that is lower only once they have moved. At a charge of +2 the state that counts is that search's, with three unpaired electrons, and lies 0.88 eV below the state with one unpaired electron from which the search began, which is part of its gain on relaxing. At a charge of −3 the state that counts is that search's, with opposed moments and no net spin, and lies 0.42 eV below the state with no net spin from which the search began, which is part of its gain on relaxing.", "At a charge of −3 the defect was also relaxed from the structure and spin that it has in HSE06, which gave no clearly lower state that it holds tightly. At a charge of −1 the defect was also relaxed from the structure and spin that it has in HSE06, which gave no clearly lower state that it holds tightly.", "As the Fermi level rises through the gap, the defect's charge goes from +3 to +2, then +1, then −2. (+3/+2) lies 2.04 eV above the valence-band top and 7.95 eV below the conduction-band bottom. (+2/+1) lies 5.81 eV above the valence-band top and 4.18 eV below the conduction-band bottom. (+1/−2) isn't settled: at a charge of 0, a state that holds its electron may be missing. Whatever that state's energy, the charges +1 and −1 cross 9.74 eV above the valence-band top and 0.25 eV below the conduction-band bottom, so the donor level is at least that deep. The charge of −2 may not be stable at all, since the state at a charge of 0 may lie lower.", "Counting from the valence-band top, the study from r²SCAN's energies, in HSE06's gap of 8.1 eV, has (+3/+2) at 2.55 eV; (+2/+1) at 3.56 eV; (+1/−1) at 7.23 eV; (−1/−3) at 8.03 eV. That puts (+3/+2) 5.56 eV, (+2/+1) 4.55 eV, (+1/−1) 0.88 eV and (−1/−3) 0.08 eV below HSE06's conduction-band bottom.", "At a charge of +3, it has 6 O at 1.86 Å. At a charge of +2, with three unpaired electrons and 89% of the atoms' spin on one Co, it has 6 O at 1.98 Å and 2 Al at 2.26 Å. At a charge of +1, with two unpaired electrons and 91% of the atoms' spin on one Co, it has 6 O at 2.04 Å and 2 Al at 2.18 Å. At a charge of −2, with one unpaired electron and 71% of the atoms' spin on one Co, it has 3 O at 2.01 to 2.17 Å and 4 Al at 2.19 to 2.36 Å, and one O atom has moved 1.4 Å away from it.", "The defect's own relaxation in DD-RSH-CAM gained 0.14 eV at +4, 0.09 eV at +3, 0.93 eV at +2, 0.02 eV at +1, 0.17 eV at 0, 0.36 eV at −1, 0.20 eV at −2 and 0.63 eV at −3.", "At a charge of +1 the defect can capture a hole from the valence-band top, which frees 5.81 eV. Its luminescence isn't settled, since its levels aren't, so these numbers are only for information. The atoms then move, by 1.1 amu^½ Å in mass-weighted distance, and give 1.23 eV to phonons, so the emission peaks at 4.58 eV. Of that relaxation, 0.48 eV is the correction for the cell's size, mostly for the ions' polarisation beyond it. The motion and its forces are only those within the cell. By the forces that set off that motion, the phonons' mean energy is 90 meV, and so the Huang–Rhys factor is 14. That makes the band 0.78 eV wide at half its height in the cold, and 0.81 eV at 300 K. The two states' parabolas cross 4.3 eV up, which is the classical barrier to capture without light. Any error in DD-RSH-CAM's gap passes into these energies.", "At a charge of +5 and 0 at least one starting structure didn't settle, or moved atoms too far out for this cell, and is left out. Where Co has a partly filled d or f shell, its levels are less sure, since its starting structures and spins come from semilocal functionals, and a hybrid too can misplace such a shell.", "These further numbers aren't settled. By DD-RSH-CAM's own states, at +4, +3, +2, +1, 0, −1, −2 and −3, (+1/−2) lies 0.72 eV below the conduction-band bottom, and (+1/0) lies 0.09 eV inside the conduction band."]}, "run_times": ["HSE06 single point, with a search for lower states, in our DFT code (80 atoms): 145 s on 8 vCPUs (AMD EPYC).", "HSE06 relaxation, with a search for lower states, in our DFT code (80 atoms): 60 s on 8 vCPUs (AMD EPYC).", "HSE06 band edges of the host in our DFT code (10 atoms): 10 s on 16 vCPUs (AMD EPYC).", "HSE06 relaxation of the host's own cell in our DFT code (10 atoms): 27 s on 8 vCPUs (Intel Xeon).", "HSE06 band edges of the host in our DFT code (10 atoms): 23 s on 8 vCPUs (AMD EPYC).", "HSE06 relaxation, with a search for lower states, in our DFT code, 10 runs (81 atoms): 13 to 58 s each on one H200.", "DD-RSH-CAM single point, with a search for lower states, in our DFT code (80 atoms): 190 s on 8 vCPUs (AMD EPYC).", "DD-RSH-CAM relaxation, with a search for lower states, in our DFT code (80 atoms): 142 s on 8 vCPUs (AMD EPYC).", "DD-RSH-CAM band edges of the host in our DFT code (10 atoms): 16 s on 16 vCPUs (AMD EPYC).", "DD-RSH-CAM relaxation of the host's own cell in our DFT code (10 atoms): 128 s on 8 vCPUs (Intel Xeon).", "DD-RSH-CAM band edges of the host in our DFT code (10 atoms): 110 s on 8 vCPUs (Intel Xeon).", "DD-RSH-CAM relaxation, with a search for lower states, in our DFT code, 11 runs (81 atoms): 28 to 96 s each on one H200.", "HSE06 single point, with a search for lower states, in our DFT code (81 atoms): 17 s on one H200.", "DD-RSH-CAM single point, with a search for lower states, in our DFT code (81 atoms): 39 s on one H200."]}